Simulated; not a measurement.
{"material": "amorphous Y₄₉Hf₂₈Ta₂₃ oxide", "nominal_atomic_percent": {"Hf": 9.76, "O": 65.16, "Ta": 8.01, "Y": 17.07}, "how_its_cells_were_made": "The learned potential PET-MAD-S 1.6 cooled 6 melts of about 101 atoms (starting temperature 4400 to 4500 K) at 96 to 99 K/ps, with its pressure corrected to DFT's, to 45% of their starting temperature, and then to 300 K in a few ps. VASP, in r²SCAN+rVV10 without spin, then relaxed each glass's atoms and volume at 0 K. Springs kept the hot anions from pairing. So fast a quench leaves more disorder than a real glass has, and the composition may really crystallise or unmix.", "cell": "Number 4 of 6. One cell's values scatter about the glass's.", "atoms_in_the_cell": {"Hf": 10, "O": 67, "Ta": 8, "Y": 18}, "structure": {"method": "A learned potential's quench, last relaxed in r²SCAN+rVV10 by our DFT code.", "cubic_cell_side_angstrom": 10.976, "positions_angstrom": {"Hf": [[5.81, 10.11, 7.67], [1.7, 0.08, 3.42], [4.93, 9.51, 2.61], [1.45, 7.28, 9.64], [3.61, 6.95, 1.16], [3.02, 3.35, 3.9], [0.18, 7.39, 6.64], [3.72, 9.66, 10.4], [5.23, 1.11, 5.19], [7.07, 2.77, 3.21]], "O": [[4.24, 0.26, 6.86], [6.07, 0.83, 8.89], [2.22, 8.41, 0.3], [0.47, 4.21, 6.23], [1.6, 0.05, 5.35], [9.59, 0.63, 4.95], [5.3, 5.88, 1.33], [3.62, 1.25, 3.43], [0.67, 8.61, 8.26], [3.28, 10.59, 1.73], [5.09, 3.11, 4.29], [5.49, 9.19, 9.41], [1.19, 2.36, 3.62], [3.27, 6.18, 10.19], [8.14, 9.33, 4.45], [6.48, 8.06, 2.79], [6.68, 0.93, 3.8], [2.24, 1.78, 0.37], [8.69, 2.04, 2.25], [9.66, 2.91, 7.19], [0.04, 2.6, 10.32], [3.47, 3.36, 1.92], [4.66, 8.61, 6.83], [6.9, 0.48, 6.29], [10.92, 7.08, 2.03], [6.55, 6.61, 7.06], [5.07, 9.99, 4.52], [4.07, 5.16, 7.24], [5.83, 2.14, 1.38], [1.87, 7.95, 5.79], [8.96, 5.23, 9.99], [7.72, 3.53, 4.9], [2.35, 5.67, 1.92], [8.98, 0.22, 7.79], [1.15, 9.15, 3.24], [2.08, 3.45, 8.55], [2.8, 2.76, 6.03], [0.13, 10.64, 10.35], [4.44, 3.28, 10.21], [10.59, 7.78, 10.51], [7.17, 4.43, 2.1], [6.28, 5.95, 9.66], [0.04, 0.31, 2.25], [9.91, 9.0, 6.53], [3.65, 7.97, 2.94], [4.69, 0.5, 10.87], [10.64, 6.59, 4.84], [6.54, 10.51, 1.5], [7.93, 6.25, 4.3], [7.32, 9.09, 6.93], [7.57, 4.39, 7.61], [3.06, 8.46, 8.88], [10.27, 4.52, 1.64], [0.65, 5.45, 10.42], [0.72, 0.98, 7.89], [7.52, 2.43, 10.24], [5.57, 2.57, 6.84], [1.38, 6.03, 7.85], [8.01, 10.52, 10.38], [8.15, 7.88, 9.33], [9.08, 9.2, 1.72], [2.8, 0.2, 9.23], [2.59, 5.08, 4.86], [5.4, 5.98, 4.28], [8.29, 6.67, 1.4], [9.62, 6.12, 7.49], [4.91, 8.55, 0.7]], "Ta": [[8.66, 10.38, 6.08], [2.31, 4.52, 6.77], [6.55, 6.1, 2.82], [6.68, 0.81, 10.77], [7.83, 6.16, 8.53], [10.02, 6.02, 0.62], [1.08, 1.09, 9.68], [3.92, 1.55, 1.39]], "Y": [[2.54, 9.69, 6.95], [5.91, 4.56, 6.02], [9.3, 4.79, 5.71], [4.05, 2.09, 8.33], [9.67, 9.46, 8.97], [6.24, 8.06, 5.29], [9.28, 7.68, 3.4], [1.71, 7.0, 3.72], [8.54, 10.92, 2.89], [4.67, 6.97, 8.43], [2.51, 4.18, 10.91], [6.28, 4.18, 0.03], [10.74, 2.42, 1.67], [0.24, 9.23, 1.21], [10.69, 4.22, 8.68], [7.68, 2.14, 7.79], [7.25, 8.57, 0.39], [0.31, 1.86, 5.94]]}}, "density": {"method": "The volume that VASP's r²SCAN+rVV10 gave after the learned potential's quench.", "known_error": "It was 4% from the measured density (root mean square) in 45 oxide glasses and dense films.", "g_per_cm3": 7.42}, "thermal_conductivity": {"method": "Calculated by the harmonic theory of Allen and Feldman, in r²SCAN+rVV10 without spin, by our plane-wave PAW DFT code. That relaxed the cell's atoms again at its volume, to 0.003 eV/Å, and found its force constants by perturbation theory, at 500 eV and Γ. They were interpolated to 4×4×4 wavevectors, with the long-ranged forces of the Born charges. A mode's diffusivity sums its couplings to the others by the heat flux, and we gave that sum's delta function a Gaussian's standard deviation of 1 meV, which is four spacings of the lower half of the modes. The modes have Bose–Einstein statistics, and the structure is frozen at every temperature. Anharmonicity, the long free paths of sound waves, any electrons' heat and a film's interfaces are left out.", "known_error": "It usually reads low, and it failed its check on films. For about 55 bulk oxide glasses at room temperature, it gave a median 0.8 of the measured value, and 0.65 to 1.1 for eight in ten. About a quarter of those were measured as diffusivities, which we multiplied by our own heat capacities. For 19 oxide and nitride films the median was 0.8 too, but that range was 0.5 to 1.6, and it predicted the changes between one laboratory's films no better than assuming none. In–Zn and In–Ga–Zn oxides read 0.45 to 0.75, and no oxide of Hf or Zr could be checked. Other temperatures are nearly unchecked, and the cold values can be much lower still, as Si₃N₄'s was at 100 K.", "at_300_k_w_per_m_k": 0.86, "along_x_y_and_z_at_300_k_w_per_m_k": [0.816, 0.895, 0.868], "by_temperature_w_per_m_k": {"100 K": 0.439, "150 K": 0.602, "200 K": 0.719, "250 K": 0.802, "300 K": 0.86, "400 K": 0.931, "500 K": 0.969, "600 K": 0.992}}, "dielectric_response": {"method": "Perturbation theory in r²SCAN+rVV10 by our DFT code, on a shifted 2×2×2 mesh, with the ions' part from the harmonic modes at Γ. One soft mode can dominate that part in a cell.", "known_error": "These weren't themselves checked against measurements. In 356 oxide cells both constants were a median 2% above those of a method in VASP, whose static constant erred by about 25% against measured oxides. That one was 1.6 to 1.8 times too high for five of nine films with much La or Zr, and only 0.4 to 0.6 of the four highest measured constants, those of Nb₂O₅, SrTa₂O₆, LaLuO₃ and a bismuth borate.", "electronic_dielectric_constant": 4.28, "static_dielectric_constant": 21.4, "mean_born_charges_e": {"Hf": 4.84, "O": -2.48, "Ta": 5.85, "Y": 3.93}}, "run_times": ["r²SCAN+rVV10 relaxation, perturbation theory with a field and Allen–Feldman sums in our DFT code (103 atoms): 712 s on 16 vCPUs (AMD EPYC)."]}